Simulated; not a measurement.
{"formula": "Y2IrO6", "space_group": "P2_1/c", "property": "relaxed structure and formation energy", "method": {"name": "r²SCAN", "program": "dft", "known_error": "On oxides and halides in our tests, it missed measured formation enthalpies by 0.07 eV per atom and volumes by 1% on average. Its competing phases and elements may have used any of our builds. Put on one zero, their energies agreed within 0.13 meV per atom in nine of ten, but about one magnetic run in fifty ended in another state."}, "notes": ["The values with spin–orbit coupling rest on a further run, with no atom moved and the spins started along c. All the others leave it out.", "The hull is built from a list of measured and predicted phases of these elements, in the same method. Most of those were relaxed by a learned potential and then loosely by DFT, which in a few left the potential's cell as it was.", "In our tests the cohesive energies of 22 transition metals missed by 0.4 eV per atom on average, and a compound carries its elements' errors in proportion.", "A label such as O1 counts that element's sites, in the structure's order.", "The formation energy is relative to hcp Y (ferromagnetic in r²SCAN, unlike the real metal; the moments lower that metal by about 40 meV per Y atom), fcc Ir and O₂ molecules.", "Our list of phases has no other structure of this formula, so none was compared.", "The magnetic orders were compared without spin–orbit coupling, which is strong on Ir, and can change which is lowest.", "r²SCAN can choose the wrong magnetic order, or give one to a crystal that really has none."], "caution": "Some of these results are doubtful; see the notes after them.", "structure": {"cell": {"a": 5.304, "b": 5.824, "c": 8.869, "beta": 121.13}, "sites": [["Y", "4e", 0.2963, 0.0884, 0.7573], ["Ir", "2a", 0, 0, 0], ["O", "4e", 0.0809, 0.0678, 0.2321], ["O", "4e", 0.2326, 0.7229, 0.0841], ["O", "4e", 0.3506, 0.1664, 0.0524]], "relaxed_in": "r²SCAN", "before_relaxation": {"source": "a calculated one from the Alexandria database", "space_group": "P2_1/c", "cell": {"a": 5.418, "b": 5.806, "c": 9.049, "beta": 120.25}, "sites": [["Y", "4e", 0.3043, 0.0858, 0.763], ["Ir", "2a", 0, 0, 0], ["O", "4e", 0.0632, 0.0787, 0.2248], ["O", "4e", 0.243, 0.7275, 0.0943], ["O", "4e", 0.3461, 0.1727, 0.0521]]}}, "values": {"formation_energy_eV_per_atom": -2.468, "energy_above_hull_meV_per_atom": 38, "cohesive_energy_eV_per_atom": 6.07, "band_gap_eV": 0.66, "gap_is_direct": false, "least_direct_gap_eV": 0.68, "density_g_per_cm3": 6.6, "volume_Å3_per_atom": 13.03, "magnetic_order": "antiferromagnetic", "kind_of_order_is_decided_in_this_method": true, "net_moment_μB_per_formula_unit": 0.0, "formation_energy_with_spin_orbit_eV_per_atom": -2.478, "band_gap_with_spin_orbit_eV": 0.57, "dimensions_of_bonding": 3, "is_polar": false, "nearest_neighbours_Å": {"Ir–O": 1.91, "Y–O": 2.24}, "neighbours": {"Y": "8 O (7 at 2.24 to 2.52 and 1 at 2.98 Å) [1 more O at 3.38 Å]", "Ir": "6 O (2 at 1.91 and 4 at 1.93 Å) [IrO₆ octahedron]", "O1": "1 Ir at 1.91 Å and 2 Y at 2.24 and 2.26 Å", "O2": "1 Ir at 1.93 Å and 3 Y (1 at 2.29, 1 at 2.41 and 1 at 2.98 Å)", "O3": "1 Ir at 1.93 Å and 3 Y (1 at 2.30, 1 at 2.44 and 1 at 2.52 Å)"}, "shortest_distances_of_other_pairs_Å": {"Y–Ir": 3.12, "Y–Y": 3.67}, "lowest_mixture_of_other_formulas": [{"formula": "Y3IrO7", "space_group": "Cmcm", "share_of_atoms": 0.815, "formation_energy_eV_per_atom": -2.945, "structure_is_from": "Alexandria"}, {"formula": "IrO2", "space_group": "P4_2/mnm", "share_of_atoms": 0.111, "formation_energy_eV_per_atom": -0.949, "structure_is_from": "the Materials Project"}, {"formula": "O2", "space_group": "C2/m", "share_of_atoms": 0.074, "formation_energy_eV_per_atom": -0.028, "structure_is_from": "the Materials Project"}], "energy_above_that_mixture_meV_per_atom": 38}, "notes_on_the_results": {"notes": ["DFT reaches this structure both by itself and after a learned potential has taken the relaxation's first steps. No distortion of lower symmetry was looked for, except any that an order of spins or orbitals brings, so the crystal may be unstable against one.", "Through its 8 O, Y shares a face with 1 Ir, edges with 4 Y and 2 Ir, and corners with 6 Y and 1 Ir. Through its 6 O, Ir shares faces with 2 Y, edges with 4 Y, and corners with 2 Y.", "The relaxed crystal is itself among the listed phases, one from Alexandria.", "The band gap is indirect, from the zone-boundary point k = (0.5, 0, −0.5) to the zone-boundary point k = (0, 0, 0.5). The least direct gap lies at the zone-boundary point k = (0, 0, 0.5). Here k is in the reciprocal axes of the conventional cell.", "Without a U, the gap in r²SCAN of a compound with moments on an open d shell can be several times too narrow."]}, "run_times": {"relaxation_and_ground_state": ["The learned potential PET-MAD, first guess at the structure, which DFT may not use (18 atoms): 10 s on 4 vCPUs (AMD EPYC).", "r²SCAN single point, 3 runs (18 atoms): from 11 s (90 k-points, light settings) to 12 s (36 k-points, spin-polarised) on 4 vCPUs (AMD EPYC), summing to 35 s.", "r²SCAN single point, 17 runs (spin-polarised): from 6 s (18 atoms, 90 k-points, light settings) to 29 s (36 atoms, 50 k-points, light settings) on 16 vCPUs, summing to 3.9 min.", "r²SCAN relaxation, 2 runs (18 atoms, spin-polarised): 11 s (36 k-points, 6 steps) and 24 s (168 k-points, 8 steps) on 16 vCPUs (AMD EPYC).", "r²SCAN single point with band energies, 4 runs (18 atoms, spin-polarised): from 10 s (60 k-points, bands at 13 k-points) to 39 s (168 k-points, bands at 280 k-points) on 16 vCPUs (AMD EPYC), summing to 86 s.", "r²SCAN+SOC single point with band energies (18 atoms, 60 k-points, bands at 13 k-points): 55 s on 16 vCPUs (AMD EPYC).", "Together these used 1.9 vCPU-hours."]}}